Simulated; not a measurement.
{"material": "amorphous SiO₂/largely crystalline HfO₂ with an oxide layer of 50% Ge and 50% La", "family": "dipole layers between amorphous silica and largely crystalline hafnia", "design": {"dopant": "Ge", "codopant": "La", "share": 50}, "added_cations_1e14_per_cm2": {"Ge": 3.63, "La": 3.63}, "method": "Learned potentials made this structure. NEP89 quenched the two films, and PET-MAD relaxed them, and then, with every mass set to 25 u, melted the middle of the stack at 5000 K, held it at 3200 K for 4.5 ps, cooled it to 1400 K in 9 ps and then to 100 K, and relaxed it. r²SCAN at 500 eV (PAW, Γ point, dipole correction) then relaxed it for up to 12 steps, towards 0.12 eV/Å. Atoms tagged 0 stayed where the potentials put them, and those tagged 2 moved as one body. The undoped stacks' and crystalline oxides' values were calculated beforehand in the DFT code, with the same PAW files. A threshold shift is the vacuum step of a blank, which is the same stack with a layer of HfO₂, less this stack's.", "check_against_measurements": "This method missed its check: for six elements, differences between mean shifts were 0.32 V off, where 0.25 was allowed and predicting no change gives 0.44. That supports a large change's direction, and not its size. The other quantities are unchecked. No measured shift was compared for Ge.", "limits": "There is no silicon channel, gate metal or fixed charge, and the layer was put at the interface by hand. The potentials have no explicit long-range electrostatics. PET-MAD's energies favour large dipoles more than r²SCAN's do, so it probably exaggerates differences between layers. The slab's free faces can set its gap. The melt's height is fixed by an assumed volume for each oxide, which the added thickness mostly repeats.", "note": "This is one small glass. Its step scatters from glass to glass by 0.6 to 1.2 V, depending on the layer, so only the mean of many is a prediction. A state's shares are as the DFT code divides it among the atoms, and another division would give other shares.", "zero_of_the_shifts": "The blank only adds HfO₂ to HfO₂, which should shift nothing, yet its vacuum step lies 0.26 ± 0.05 V from that of the stack with no layer, for an unknown cause. So the zero of these shifts is unsure by about that much, and those from the blank were mostly more negative than the measured ones.", "threshold_shift_of_all_cells_V": {"mean": -0.325, "standard_error": 0.071, "cells": 128, "mean_from_the_stack_with_no_layer": -0.06}, "r2SCAN": {"vacuum_step_hafnia_less_silica_eV": -1.343, "slab_gap_eV": 3.884, "highest_filled_state_shares": {"Si": 0.0, "O": 0.94, "Hf": 0.0, "Ge": 0.06, "La": 0.0}, "lowest_empty_state_shares": {"Si": 0.0, "O": 0.39, "Hf": 0.61, "Ge": 0.0, "La": 0.0}, "threshold_shift_V": -0.35, "largest_force_left_eV_per_angstrom": 0.046, "dopants": {"Ge": {"effective_coordination_number": 3.97, "oxygen_bond_angstrom": 1.767, "share_of_its_oxygens_on_Si": 0.44, "share_of_its_oxygens_on_Hf": 0.44}, "La": {"effective_coordination_number": 4.55, "oxygen_bond_angstrom": 2.394, "share_of_its_oxygens_on_Si": 0.53, "share_of_its_oxygens_on_Hf": 0.47}}, "Si_O_Si_bridges": 38, "oxygens_on_one_Si": 20, "O_O_bonds": 0}, "structure_from_the_learned_potentials": {"cell_angstrom": [10.5, 10.5, 29.0], "elements": "Si O O O O O Si O O O O O Si Si O Si O O O Si O O O Si O Si Si Si O O Si Si O Si Si Si O O O Si Si O Si O O Si O O O O O Si O Si O O O O Si O Si O Si O O O O O O O O O O O O O O O Hf Hf O O O O O Hf Hf Hf Hf O O O O O O O Hf O Hf Hf O Hf O Hf Hf O O O O O Hf O O O O O O Hf O O O Hf O O Hf Hf O Hf O O Hf O Hf Hf O Hf O O O O O O Hf Hf O O O O Ge O O O O Ge O O La La O O La La O Ge O Ge", "tags": "1101111100111111100001001000011101100010000010000010101010100010111001111112221212212121112122112122222122211121121221121211111222122122111222111111111111111111111111", "positions_angstrom": [[2.302, 1.812, 13.384], [4.868, 3.986, 10.783], [5.498, 1.942, 7.591], [4.904, 8.866, 11.641], [0.827, 1.935, 12.555], [3.501, 7.797, 9.759], [2.473, 6.691, 9.251], [2.437, 2.672, 14.766], [8.62, 5.064, 6.491], [3.021, 6.167, 7.798], [10.036, 9.255, 11.395], [9.717, 3.873, 11.914], [5.015, 7.998, 10.337], [10.029, 2.233, 11.664], [6.035, 5.418, 20.062], [4.96, 0.176, 16.895], [9.731, 3.317, 15.485], [2.45, 4.68, 5.588], [6.457, 4.384, 7.82], [3.416, 8.642, 6.052], [3.221, 0.674, 7.231], [8.45, 5.857, 8.891], [1.993, 8.897, 6.848], [6.089, 3.212, 6.769], [8.874, 1.872, 20.38], [8.752, 9.887, 7.113], [2.376, 6.126, 6.283], [6.188, 8.374, 7.603], [5.011, 3.895, 5.765], [3.958, 1.717, 9.743], [8.65, 5.08, 12.306], [7.156, 1.424, 12.63], [9.232, 0.253, 5.814], [9.922, 4.783, 16.288], [0.325, 7.483, 14.861], [0.744, 7.982, 7.375], [3.233, 3.182, 7.584], [9.786, 8.64, 7.286], [1.004, 7.441, 8.89], [7.53, 5.58, 7.607], [8.826, 3.444, 6.392], [0.48, 1.343, 7.431], [0.002, 1.269, 5.872], [3.533, 9.895, 5.022], [1.978, 5.502, 10.176], [3.462, 3.5, 5.984], [7.404, 2.807, 5.921], [4.726, 8.61, 6.986], [8.807, 0.345, 8.433], [3.287, 2.171, 5.078], [8.642, 1.477, 11.941], [3.953, 1.818, 8.133], [2.643, 0.277, 13.7], [2.821, 0.724, 5.625], [5.605, 6.492, 10.562], [9.991, 2.781, 5.465], [6.84, 10.493, 13.248], [9.069, 2.975, 7.934], [5.794, 5.15, 11.39], [6.768, 6.92, 7.185], [9.789, 1.638, 8.492], [0.836, 6.633, 6.445], [4.53, 2.431, 11.118], [7.237, 9.408, 6.939], [1.088, 7.471, 13.392], [10.286, 2.141, 10.0], [3.427, 2.364, 12.285], [3.229, 7.18, 5.371], [1.272, 0.677, 5.111], [8.493, 5.317, 16.745], [8.127, 5.395, 13.803], [6.004, 8.612, 9.186], [0.822, 5.226, 19.986], [8.796, 5.354, 20.311], [0.695, 2.073, 19.265], [10.011, 5.362, 23.929], [1.954, 5.368, 23.968], [7.522, 3.62, 22.16], [7.739, 9.454, 14.788], [0.806, 0.112, 23.549], [8.699, 0.311, 18.427], [10.048, 3.612, 21.972], [1.955, 8.861, 23.968], [3.454, 7.142, 18.314], [4.756, 5.374, 23.91], [10.224, 0.32, 19.761], [3.386, 8.866, 22.434], [10.089, 3.613, 19.873], [2.26, 5.395, 18.518], [3.633, 8.897, 20.358], [4.757, 1.873, 23.912], [6.574, 7.909, 13.951], [10.048, 7.114, 21.972], [4.797, 7.118, 21.951], [1.08, 10.11, 18.406], [3.526, 5.404, 20.234], [8.639, 5.37, 22.456], [5.597, 10.157, 15.53], [8.638, 1.87, 22.456], [0.806, 7.114, 23.55], [7.524, 7.122, 22.16], [6.047, 0.122, 23.544], [4.756, 8.871, 23.908], [2.142, 8.638, 17.546], [0.808, 3.613, 23.551], [2.268, 0.114, 22.15], [4.796, 3.617, 21.955], [9.402, 8.163, 14.198], [6.161, 8.831, 19.852], [5.897, 6.848, 17.921], [6.048, 3.621, 23.543], [0.597, 4.382, 17.421], [5.952, 3.734, 18.132], [7.196, 5.371, 23.973], [3.606, 1.716, 20.307], [2.27, 3.617, 22.153], [10.011, 8.87, 23.928], [7.69, 9.008, 18.523], [8.584, 3.581, 18.551], [1.958, 1.863, 23.968], [7.16, 2.272, 16.482], [6.048, 7.121, 23.54], [6.05, 1.887, 20.004], [4.211, 1.607, 16.732], [4.903, 7.139, 19.841], [7.417, 5.339, 18.523], [9.279, 8.932, 20.195], [3.388, 1.866, 22.436], [7.199, 1.873, 23.978], [7.52, 0.123, 22.162], [4.71, 3.551, 19.787], [7.196, 8.873, 23.974], [3.386, 5.369, 22.436], [4.741, 0.066, 19.863], [2.268, 7.117, 22.149], [8.638, 8.872, 22.454], [0.971, 7.239, 18.465], [8.936, 0.595, 15.042], [7.706, 8.809, 16.604], [4.795, 0.12, 21.955], [10.016, 1.863, 23.924], [10.046, 0.11, 21.969], [10.051, 6.963, 19.862], [7.39, 1.973, 18.557], [3.772, 7.97, 15.874], [7.378, 4.728, 11.367], [9.516, 6.365, 11.756], [5.953, 1.807, 11.606], [10.166, 7.985, 12.413], [3.062, 3.526, 18.508], [0.124, 5.965, 15.383], [3.819, 9.931, 17.847], [5.826, 5.745, 15.586], [6.574, 6.212, 14.092], [1.028, 8.446, 15.921], [6.114, 0.224, 18.085], [10.32, 5.073, 9.668], [4.988, 3.468, 15.71], [3.572, 5.213, 16.686], [5.445, 5.396, 12.98], [1.818, 2.101, 17.136], [4.242, 9.206, 13.727], [8.464, 7.144, 18.649], [4.591, 6.667, 16.687], [7.252, 2.585, 13.837], [8.366, 2.209, 15.231]]}, "structure_after_r2SCAN": {"cell_angstrom": [10.5, 10.5, 29.0], "elements": "Si O O O O O Si O O O O O Si Si O Si O O O Si O O O Si O Si Si Si O O Si Si O Si Si Si O O O Si Si O Si O O Si O O O O O Si O Si O O O O Si O Si O Si O O O O O O O O O O O O O O O Hf Hf O O O O O Hf Hf Hf Hf O O O O O O O Hf O Hf Hf O Hf O Hf Hf O O O O O Hf O O O O O O Hf O O O Hf O O Hf Hf O Hf O O Hf O Hf Hf O Hf O O O O O O Hf Hf O O O O Ge O O O O Ge O O La La O O La La O Ge O Ge", "tags": "1101111100111111100001001000011101100010000010000010101010100010111001111112221212212121112122112122222122211121121221121211111222122122111222111111111111111111111111", "positions_angstrom": [[2.256, 1.482, 13.274], [4.82, 3.723, 10.671], [5.498, 1.942, 7.591], [4.972, 8.507, 11.693], [0.809, 1.709, 12.46], [3.479, 7.751, 9.773], [2.442, 6.668, 9.242], [2.373, 2.291, 14.683], [8.62, 5.064, 6.491], [3.021, 6.167, 7.798], [9.999, 8.99, 11.285], [9.643, 3.659, 11.929], [5.029, 7.804, 10.291], [9.99, 2.056, 11.625], [5.762, 4.887, 19.903], [4.722, -0.324, 16.739], [9.544, 2.892, 15.295], [2.45, 4.68, 5.588], [6.457, 4.384, 7.82], [3.416, 8.642, 6.052], [3.221, 0.674, 7.231], [8.451, 5.845, 8.891], [1.993, 8.897, 6.848], [6.089, 3.212, 6.769], [8.573, 1.332, 20.225], [8.752, 9.887, 7.113], [2.376, 6.126, 6.283], [6.188, 8.374, 7.603], [5.011, 3.895, 5.765], [3.883, 1.53, 9.707], [8.533, 4.827, 12.253], [7.125, 1.093, 12.482], [9.232, 0.253, 5.814], [9.724, 4.345, 16.105], [0.124, 7.089, 14.754], [0.744, 7.982, 7.375], [3.233, 3.182, 7.584], [9.786, 8.64, 7.286], [1.002, 7.441, 8.884], [7.53, 5.58, 7.607], [8.826, 3.444, 6.392], [0.48, 1.343, 7.431], [0.002, 1.269, 5.872], [3.533, 9.895, 5.022], [1.937, 5.459, 10.141], [3.462, 3.5, 5.984], [7.404, 2.807, 5.921], [4.726, 8.61, 6.986], [8.807, 0.345, 8.433], [3.287, 2.171, 5.078], [8.625, 1.244, 11.828], [3.953, 1.818, 8.133], [2.53, -0.073, 13.528], [2.821, 0.724, 5.625], [5.53, 6.24, 10.323], [9.991, 2.781, 5.465], [6.874, 10.147, 13.078], [9.069, 2.975, 7.934], [5.723, 4.933, 11.216], [6.768, 6.92, 7.185], [9.789, 1.638, 8.492], [0.836, 6.633, 6.445], [4.517, 2.182, 11.069], [7.237, 9.408, 6.939], [0.964, 7.174, 13.331], [10.298, 2.089, 9.98], [3.467, 2.084, 12.291], [3.229, 7.18, 5.371], [1.272, 0.677, 5.111], [8.291, 4.836, 16.604], [7.955, 5.056, 13.738], [6.001, 8.532, 9.197], [0.522, 4.673, 19.818], [8.5, 4.803, 20.156], [0.361, 1.551, 19.058], [9.707, 4.814, 23.771], [1.65, 4.82, 23.81], [7.218, 3.072, 22.002], [7.536, 9.057, 14.67], [0.502, -0.436, 23.391], [8.442, -0.23, 18.279], [9.744, 3.063, 21.814], [1.651, 8.313, 23.81], [3.203, 6.605, 18.17], [4.451, 4.826, 23.752], [9.944, -0.22, 19.613], [3.082, 8.318, 22.276], [9.786, 3.076, 19.733], [1.993, 4.874, 18.373], [3.324, 8.359, 20.188], [4.453, 1.325, 23.754], [6.366, 7.523, 13.915], [9.744, 6.566, 21.814], [4.492, 6.57, 21.794], [0.858, 9.593, 18.338], [3.241, 4.872, 20.09], [8.335, 4.821, 22.298], [5.339, 9.699, 15.344], [8.334, 1.321, 22.298], [0.502, 6.566, 23.393], [7.22, 6.573, 22.003], [5.743, -0.426, 23.386], [4.451, 8.323, 23.75], [1.902, 8.129, 17.48], [0.503, 3.065, 23.393], [1.964, -0.434, 21.992], [4.492, 3.069, 21.798], [9.232, 7.814, 14.08], [5.871, 8.302, 19.709], [5.654, 6.347, 17.767], [5.744, 3.072, 23.385], [0.395, 3.93, 17.216], [5.685, 3.212, 17.982], [6.891, 4.823, 23.815], [3.313, 1.164, 20.148], [1.966, 3.069, 21.996], [9.707, 8.322, 23.77], [7.42, 8.467, 18.377], [8.318, 3.045, 18.378], [1.653, 1.315, 23.81], [6.937, 1.77, 16.337], [5.744, 6.573, 23.383], [5.763, 1.351, 19.835], [3.988, 1.116, 16.641], [4.64, 6.602, 19.693], [7.151, 4.794, 18.348], [8.994, 8.394, 20.041], [3.083, 1.318, 22.278], [6.894, 1.325, 23.82], [7.216, -0.425, 22.004], [4.44, 3.015, 19.622], [6.891, 8.324, 23.816], [3.082, 4.82, 22.278], [4.454, -0.473, 19.7], [1.963, 6.568, 21.991], [8.334, 8.324, 22.297], [0.72, 6.728, 18.366], [8.792, 0.167, 15.016], [7.505, 8.335, 16.466], [4.491, -0.429, 21.797], [9.711, 1.315, 23.767], [9.742, -0.438, 21.811], [9.764, 6.418, 19.712], [7.132, 1.427, 18.406], [3.516, 7.437, 15.737], [7.308, 4.51, 11.245], [9.38, 6.133, 11.741], [5.941, 1.514, 11.454], [10.055, 7.745, 12.339], [2.774, 2.995, 18.382], [-0.097, 5.552, 15.203], [3.578, 9.412, 17.675], [5.575, 5.244, 15.427], [6.389, 5.829, 14.011], [0.775, 8.028, 15.865], [5.87, -0.319, 17.928], [10.285, 5.002, 9.674], [4.729, 2.948, 15.516], [3.345, 4.678, 16.57], [5.299, 5.18, 12.777], [1.586, 1.592, 17.009], [3.904, 8.643, 13.626], [8.184, 6.606, 18.513], [4.342, 6.138, 16.546], [7.123, 2.213, 13.724], [8.182, 1.774, 15.123]]}, "run_times": ["melt and quench of 2 cells with the learned potential PET-MAD, 64 runs (166 atoms): 2,904 to 7,029 s each on 4 vCPUs (AMD EPYC, Intel Xeon).", "r²SCAN relaxation, 128 runs (166 atoms): 100 to 1,535 s each on 16 vCPUs (AMD EPYC, Intel Xeon).", "HSE06 single point, 4 runs (166 atoms): 404 to 807 s each on 16 vCPUs (AMD EPYC, Intel Xeon)."]}